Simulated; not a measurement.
{"title": "Br* + H* → HBr(g), at two neighbouring rebonded atoms at a step's foot (Si–Br and Si–H) on otherwise Cl-covered Si(001)-2×1 with rebonded SB steps", "sort": "recombinative desorption", "process": "epitaxy on Si from the vapour, or its doping, pretreatment or contamination", "equation": "Br* + H* → HBr(g)", "surface": "Cl-covered Si(001)-2×1 with rebonded SB steps: a strip of the top layer, three dimers long, that repeats every eight surface spacings. The steps cross its dimer rows, and the lower terrace's first atoms are bonded to their edges. Each dangling bond bears Cl, except at the reacting site. The site is two neighbouring rebonded atoms at a step's foot (Si and Si), of which the first bears Br and the second H. In the equation, * marks a group on the surface.", "series": [{"series": "recombinative desorption, as the face changes (reaction: Br* + H* → HBr(g); crystal: Si; cover of the other sites: Cl)", "what_changes": "the face", "here": "(001)-2×1 with rebonded SB steps, at two neighbouring rebonded atoms at a step's foot (Si–Br and Si–H)"}, {"series": "recombinative desorption, as the reaction changes (crystal: Si; face: (001)-2×1 with rebonded SB steps; cover of the other sites: Cl; site: two neighbouring rebonded atoms at a step's foot)", "what_changes": "the reaction", "here": "Br* + H* → HBr(g), at two neighbouring rebonded atoms at a step's foot (Si–Br and Si–H)"}, {"series": "recombinative desorption, as the cover of the other sites changes (reaction: Br* + H* → HBr(g); crystal: Si; face: (001)-2×1 with rebonded SB steps; at two neighbouring rebonded atoms at a step's foot (Si–Br and Si–H))", "what_changes": "the cover of the other sites", "here": "Cl"}, {"series": "recombinative desorption, as the site's atoms change (reaction: Br* + H* → HBr(g); crystal: Si; face: (001)-2×1 with rebonded SB steps; cover of the other sites: Cl; site: two neighbouring rebonded atoms at a step's foot)", "what_changes": "the site's atoms", "here": "at two neighbouring rebonded atoms at a step's foot (Si–Br and Si–H)"}], "method": {"slab": "The slab has 7 atomic layers, and was built at the bulk's r²SCAN+rVV10 lattice constants. Its lowest two layers are held, as is the underside's ending of H. The top's reconstruction and cover were chosen, and weren't tested against others. For this record DFT relaxed all but the 128 held atoms of the slab's 296 (Si₂₀₄H₆₅BrCl₂₆), in a periodic cell of 15.37 by 30.75 Å at 90° (4.73 nm²) that is 22.5 Å high.", "dft": "Plane-wave PAW DFT in our DFT code, with a cutoff of 510 eV (around which the plane waves fade out), the single k-point (0.25, 0.25), Gaussian smearing of 0.02 eV and a dipole correction. Each gas is one molecule in a box, at the same cutoff. Structures were converged on r²SCAN+rVV10's own forces, to 0.03 eV/Å unless a doubt says otherwise, by our optimiser, in which a learned potential only chooses the next point. Each energy is then a single point with a search for lower electronic states, magnetic ones included. The values in HSE06-D3(BJ), rev-vdW-DF2 and RPBE are such single points on r²SCAN+rVV10's structures, and not those methods' own minima or saddles. RPBE has no dispersion term, so can put a state that dispersion binds, as it does a large adsorbed molecule, far too high.", "search": "Paths were searched with the potential PET-MAD (PET-MAD-S 1.6, learned from r²SCAN without spin), with D3(BJ) added. From 1 choice of reacting atoms it relaxed 114 poses with the bonds half made, tried to climb from 7 of them to saddles, and drove the bonds from 10 other starts, and found 10 paths, repeats included. One of the lowest paths was then tried in DFT. Each saddle has a negative curvature in DFT, and was followed down on both sides. A lower path, or another reaction altogether, may exist.", "clusters": "A value “on a cluster” is the slab's in HSE06-D3(BJ), plus the named method's less HSE06-D3(BJ)'s on H15BrSi9, which is cut from each structure around the reacting atoms, with H on its 14 cut bonds. A gas is its own cluster. Those runs are our DFT code's, all-electron and scalar-relativistic, with the functionals in x2c-TZVPPall with added diffuse functions, and with no counterpoise correction. CCSD(T) is on restricted Hartree–Fock orbitals, with a frozen core and frozen natural orbitals, in x2c-TZVPPall, and MP2 adds the step to x2c-QZVPPall with diffuse functions, without extrapolating. Whatever the cluster leaves out, such as most of a molecule's binding by dispersion, stays the hybrid's. As a test of the cut, the change from r²SCAN+rVV10 to HSE06-D3(BJ) in the barrier differs by 0.04 eV between cluster and slab, or 1% of that value.", "zero_point_terms": "They are harmonic, from the vibrations of 9 atoms at and around the reacting bonds, with all the others held. Each is for r²SCAN+rVV10's own states, and needn't suit a method whose value is between others."}, "known_errors": ["This sort of step missed our check against measurements. Against 6 measured barriers to the desorption of H₂ from Si, Ge and diamond, and of HCl and HBr from Ge, with zero-point terms added and the lowest of our mechanisms for each, r²SCAN+rVV10 was off by 0.33 eV on average (15% of their mean size), and too high in 4. On the same structures the error was 0.34 eV (15%) in HSE06-D3(BJ), 0.43 eV (19%) in rev-vdW-DF2, 0.49 eV (21%) in RPBE. Of 8 differences over 0.3 eV between those cases, r²SCAN+rVV10 had the right sign in 8, and was off by 0.63 eV (39%) on average. Most of the references rest on desorption peaks with an assumed prefactor, and are uncertain by about 15%. The largest misses, on diamond, are each for one mechanism. ", "In 94 random steps of this kind, a second search with two to four times the tries found a path more than 0.1 eV lower, or one with no barrier, in 6, where barriers averaged 1.0 eV. Six slower ones hadn't ended, and neither search can find a mechanism that wasn't among its routes.", "On our structures, mostly of non-metals, VASP's single points repeated 133 of r²SCAN+rVV10's barriers to 0.008 eV on average (1% of their mean size), and 159 reaction energies to 0.012 eV (1%). A finer k-mesh moved such values by under 0.01 eV on average (under 1%), and by 0.17 eV at most.", "Energies are electronic ones, extrapolated to no smearing, with no zero-point, thermal or entropy terms and no spin–orbit coupling. They hold for this slab and coverage, and the slab's size wasn't varied for this case."], "doubts": ["Some of these results are doubtful; see the notes after them."], "reacting_bonds": {"site_and_mechanism": "the two groups join and leave", "bonds_to_form": ["Br296–H295"], "bonds_to_break": ["Si24–H295"], "bonds_free_to_break_or_stay": ["Si23–Br296"]}, "outcome": "One saddle was found on the path. The path's largest rise is from the surface before the step to the products apart.", "values": [{"quantity": "barrier", "definition": "The energy of the saddle less that of the surface before the step.", "eV": {"r²SCAN+rVV10": 2.93, "CCSD(T) on a cluster": 2.98, "HSE06-D3(BJ)": 2.86, "rev-vdW-DF2": 2.63, "RPBE": 2.67, "ωB97M-V on a cluster": 2.95}, "agreement": "The slab's 3 methods with dispersion span 0.30 eV, or 10% of r²SCAN+rVV10's value.", "zero_point_term_to_add_eV": {"r²SCAN+rVV10": -0.06}}, {"quantity": "reverse barrier", "definition": "The energy of the saddle less that of the path's end.", "eV": {"r²SCAN+rVV10": 0.06, "CCSD(T) on a cluster": 0.06, "HSE06-D3(BJ)": 0.05, "rev-vdW-DF2": 0.08, "RPBE": 0.05, "ωB97M-V on a cluster": 0.06}, "agreement": "The slab's 3 methods with dispersion span 0.03 eV.", "zero_point_term_to_add_eV": {"r²SCAN+rVV10": -0.01}}, {"quantity": "largest rise", "definition": "Each method's own largest rise from one state to a later one, between the reactants and the products, among the states that it calculated. In r²SCAN+rVV10 it's from the surface before the step to the products apart.", "eV": {"r²SCAN+rVV10": 3.21, "CCSD(T) on a cluster": null, "HSE06-D3(BJ)": 3.25, "rev-vdW-DF2": 3.14, "RPBE": 2.73, "ωB97M-V on a cluster": null}, "agreement": "The slab's 3 methods with dispersion span 0.11 eV, or 3% of r²SCAN+rVV10's value.", "zero_point_term_to_add_eV": {"r²SCAN+rVV10": -0.09}}, {"quantity": "reaction energy", "definition": "The energy of the products apart less that of the surface before the step. It's negative where the step releases energy. The surface after is the lowest of 3 relaxed forms.", "eV": {"r²SCAN+rVV10": 3.21, "CCSD(T) on a cluster": null, "HSE06-D3(BJ)": 3.25, "rev-vdW-DF2": 3.14, "RPBE": 2.73, "ωB97M-V on a cluster": null}, "agreement": "The slab's 3 methods with dispersion agree on the sign, and span 0.11 eV, or 3% of r²SCAN+rVV10's value. RPBE, without dispersion, has the same sign as r²SCAN+rVV10.", "zero_point_term_to_add_eV": {"r²SCAN+rVV10": -0.09}}, {"quantity": "reaction energy before anything leaves", "definition": "The energy of the path's end less that of the surface before the step.", "eV": {"r²SCAN+rVV10": 2.87, "CCSD(T) on a cluster": 2.93, "HSE06-D3(BJ)": 2.81, "rev-vdW-DF2": 2.55, "RPBE": 2.62, "ωB97M-V on a cluster": 2.89}, "agreement": "The slab's 3 methods with dispersion agree on the sign, and span 0.32 eV, or 11% of r²SCAN+rVV10's value. RPBE, without dispersion, has the same sign as r²SCAN+rVV10.", "zero_point_term_to_add_eV": {"r²SCAN+rVV10": -0.05}}, {"quantity": "desorption energy of what leaves", "definition": "The energy of the products apart less that of the path's end. It includes the surface's relaxation afterwards, and no barrier to it was searched for.", "eV": {"r²SCAN+rVV10": 0.34, "CCSD(T) on a cluster": null, "HSE06-D3(BJ)": 0.44, "rev-vdW-DF2": 0.6, "RPBE": 0.11, "ωB97M-V on a cluster": null}, "agreement": "The slab's 3 methods with dispersion agree on the sign, and span 0.26 eV, or 76% of r²SCAN+rVV10's value. RPBE, without dispersion, has the same sign as r²SCAN+rVV10.", "zero_point_term_to_add_eV": {"r²SCAN+rVV10": -0.03}}], "rate_constants": {"about": "log₁₀ of rates in s⁻¹ over one saddle at one site, by harmonic transition-state theory. Each takes its method's energies, and r²SCAN+rVV10's quantum vibrations of the atoms that the zero-point terms cover, with those under 50 cm⁻¹ raised to that. The spread is that of the methods with dispersion. It isn't the whole error, since tunnelling, other paths, anharmonic motion and the other atoms' entropy are left out. None is given where a barrier is too low for the theory, or from a molecule that the method binds by under 3kT. They haven't been checked against measurements, and aren't rates of growth or etching.", "tables": [{"of": "From the surface before the step over the saddle. The products lie above this saddle, so the whole step can be far slower.", "rates": [{"celsius": 400, "log10_per_second": {"r²SCAN+rVV10": -7.8, "CCSD(T) on a cluster": -8.2, "HSE06-D3(BJ)": -7.3, "rev-vdW-DF2": -5.5, "RPBE": -5.9, "ωB97M-V on a cluster": -8.0}, "spread_in_decades": 2.7}, {"celsius": 600, "log10_per_second": {"r²SCAN+rVV10": -2.8, "CCSD(T) on a cluster": -3.1, "HSE06-D3(BJ)": -2.4, "rev-vdW-DF2": -1.0, "RPBE": -1.3, "ωB97M-V on a cluster": -2.9}, "spread_in_decades": 2.1}, {"celsius": 800, "log10_per_second": {"r²SCAN+rVV10": 0.4, "CCSD(T) on a cluster": 0.1, "HSE06-D3(BJ)": 0.7, "rev-vdW-DF2": 1.8, "RPBE": 1.6, "ωB97M-V on a cluster": 0.3}, "spread_in_decades": 1.7}, {"celsius": 1000, "log10_per_second": {"r²SCAN+rVV10": 2.6, "CCSD(T) on a cluster": 2.3, "HSE06-D3(BJ)": 2.8, "rev-vdW-DF2": 3.7, "RPBE": 3.6, "ωB97M-V on a cluster": 2.5}, "spread_in_decades": 1.4}]}]}, "notes": ["CCSD(T) on a cluster gave no energy for the surface after the step. A closed shell or a doublet on the cluster can't stand for the slab's spin.", "ωB97M-V on a cluster gave no energy for the surface after the step. A closed shell or a doublet on the cluster can't stand for the slab's spin."], "states": {"about": "All of these are r²SCAN+rVV10's, unless a key names another method. An atom's number is its place in the cell, and a bonded neighbour is any atom within about 1.3 times the sum of the covalent radii, which at a saddle can be a mere contact. Energies count from the surface before the step, with any arriving gas far away. An imaginary wavenumber is from DFT's curvature along a direction that the optimiser's model gave, so its size is a lower limit. Stiff vibrations are the harmonic ones above 1300 cm⁻¹, of the atoms around the reacting bonds alone. Bader's charges are left out where their basins were doubtful, and on a slab with covalent bonds between like atoms, where their signs can mislead. Löwdin's are on another scale, and are too positive by the electrons that their orbitals miss, as their mean shows. Atoms' moments are Hirshfeld's. A slab's gap and edges are those of the whole thin slab at its k-points, surface states and underside included, so they aren't the material's own. Those points omit Γ, so they can overstate even the slab's gap, and serve only to compare states. Where a molecule has no bound empty level, its LUMO is a state of its box. The dipole is the whole cell's, and is positive where its positive end is on top.", "in_order": [{"state": "the surface before the step", "is": "a minimum", "energy_eV": 0.0, "lengths_Å": {"Br296–H295": 3.77, "Si24–H295": 1.49, "Si23–Br296": 2.24}, "stiff_vibrations_per_cm": [2187], "bonded_neighbours_Å": {"Si23": "Br296 2.24, Si55 2.38, Si54 2.40, Si27 2.51", "Si24": "H295 1.49, Si55 2.38, Si56 2.40, Si28 2.50", "H295": "Si24 1.49", "Br296": "Si23 2.24"}, "loewdin_charges_e": {"Si23": 0.32, "Si24": 0.19, "H295": -0.02, "Br296": -0.16, "mean of all atoms": 0.04}, "gap_eV": {"r²SCAN+rVV10": 1.31, "HSE06-D3(BJ)": 1.76}, "band_edges_from_the_vacuum_eV": {"r²SCAN+rVV10": {"highest_filled": -6.18, "lowest_empty": -4.87}, "HSE06-D3(BJ)": {"highest_filled": -6.5, "lowest_empty": -4.74}}, "dipole_e_Å": -2.09}, {"state": "the path's start", "is": "a minimum", "energy_eV": 0.0, "lengths_Å": {"Br296–H295": 3.74, "Si24–H295": 1.49, "Si23–Br296": 2.24}}, {"state": "the saddle", "is": "a saddle", "energy_eV": 2.93, "lengths_Å": {"Br296–H295": 1.43, "Si24–H295": 3.79, "Si23–Br296": 2.64}, "angles_deg": {"Si24–H295–Br296": 98, "Si23–Br296–H295": 95}, "imaginary_wavenumber_per_cm": 263, "stiff_vibrations_per_cm": [2493], "bonded_neighbours_Å": {"Si23": "Si55 2.36, Si54 2.38, Si27 2.50, Br296 2.64", "Si24": "Si55 2.42, Si56 2.44, Si28 2.60", "H295": "Br296 1.43", "Br296": "H295 1.43, Si23 2.64"}, "loewdin_charges_e": {"Si23": 0.23, "Si24": -0.17, "H295": 0.23, "Br296": 0.16, "mean of all atoms": 0.04}, "gap_eV": {"r²SCAN+rVV10": 0.84, "HSE06-D3(BJ)": 1.23}, "dipole_e_Å": -1.83}, {"state": "the path's end", "is": "a minimum", "energy_eV": 2.87, "lengths_Å": {"Br296–H295": 1.47, "Si24–H295": 4.62, "Si23–Br296": 2.6}, "stiff_vibrations_per_cm": [2068], "bonded_neighbours_Å": {"Si23": "Si55 2.36, Si54 2.38, Si27 2.52, Br296 2.60", "Si24": "Si55 2.42, Si56 2.44, Si28 2.60", "H295": "Br296 1.47", "Br296": "H295 1.47, Si23 2.60"}, "loewdin_charges_e": {"Si23": 0.23, "Si24": -0.15, "H295": 0.2, "Br296": 0.14, "mean of all atoms": 0.04}, "gap_eV": {"r²SCAN+rVV10": 0.81, "HSE06-D3(BJ)": 1.2}, "dipole_e_Å": -1.85}, {"state": "the surface after the step", "is": "a minimum", "bonded_neighbours_Å": {"Si23": "Si55 2.37, Si54 2.38, Si27 2.50", "Si24": "Si55 2.37, Si56 2.38, Si28 2.50"}, "loewdin_charges_e": {"Si23": 0.07, "Si24": 0.07, "mean of all atoms": 0.04}, "moments_muB": {"cell": 0.0, "Si24": 0.59, "Si23": -0.59}, "gap_eV": {"r²SCAN+rVV10": 1.15, "HSE06-D3(BJ)": 1.53}, "band_edges_from_the_vacuum_eV": {"r²SCAN+rVV10": {"highest_filled": -6.02, "lowest_empty": -4.86}, "HSE06-D3(BJ)": {"highest_filled": -6.26, "lowest_empty": -4.73}}, "dipole_e_Å": -2.06}, {"state": "the leaving gas", "is": "a molecule of HBr", "lengths_Å": {"Br296–H295": 1.42}, "stiff_vibrations_per_cm": [2638], "bonded_neighbours_Å": {"H295": "Br296 1.42", "Br296": "H295 1.42"}, "loewdin_charges_e": {"H295": 0.22, "Br296": -0.14, "mean of all atoms": 0.04}, "homo_lumo_gap_eV": {"r²SCAN+rVV10": 6.8, "HSE06-D3(BJ)": 7.31}}]}, "structures": {"about": "Positions in Å of the reacting groups and the atoms that hold them, with the vacuum along +z. The slab is periodic in its plane, so two bonded atoms may be printed a cell apart. The minima and saddles are r²SCAN+rVV10's.", "the path's start": "Si23 7.72 10.63 13.73; Si24 11.51 10.62 13.75; Si27 7.74 13.13 13.58; Si28 11.48 13.12 13.58; Si54 5.77 9.87 12.56; Si55 9.62 9.85 12.52; Si56 13.44 9.88 12.55; H295 11.48 10.12 15.15; Br296 7.81 9.88 15.83", "the saddle": "Si23 7.77 10.67 13.45; Si24 11.52 10.49 14.10; Si27 7.74 13.17 13.56; Si28 11.47 13.05 13.62; Si54 5.74 9.85 12.52; Si55 9.79 9.85 12.54; Si56 13.35 9.89 12.59; H295 8.60 8.64 15.64; Br296 7.78 9.77 15.93", "the path's end": "Si23 7.77 10.63 13.47; Si24 11.52 10.49 14.11; Si27 7.75 13.15 13.57; Si28 11.48 13.04 13.62; Si54 5.74 9.85 12.51; Si55 9.79 9.84 12.54; Si56 13.35 9.89 12.60; H295 7.76 8.18 15.48; Br296 7.77 9.60 15.86"}, "notes_on_the_results": {"doubts": ["At the saddle none of the step's own bonds is clearly forming or breaking: each is either well beyond a bond's length or little changed by the unstable mode, in which H295 moves most. So it's either a very loose saddle or that of another motion on the way, such as a group's turning. Values that rest on it are this path's, and a better path may lie lower."]}, "run_times": ["relaxations with the learned potential PET-MAD and D3(BJ) (296 atoms): 55 s on 8 vCPUs (Intel Xeon).", "search for the step's paths with the learned potential PET-MAD and D3(BJ) (296 atoms): 3,348 s on 16 vCPUs (AMD EPYC).", "r²SCAN+rVV10 relaxation in our DFT code, with the learned potential PET-MAD choosing the steps, 4 runs (294 to 296 atoms): 128 to 492 s each on 16 vCPUs (AMD EPYC, Intel Xeon).", "a run of our DFT code that needed more memory, 6 runs (294 to 296 atoms): 223 to 730 s each on 16 vCPUs (AMD EPYC, Intel Xeon).", "r²SCAN+rVV10 single point in our DFT code, with a search for lower electronic states, 11 runs (294 to 296 atoms): 404 to 1,242 s each on 32 vCPUs (AMD EPYC, AMD EPYC 9755, Intel Xeon).", "r²SCAN+rVV10 search for saddles and their ends in our DFT code, with the learned potential PET-MAD choosing the steps (296 atoms): 3,193 s on 32 vCPUs (Intel Xeon).", "r²SCAN+rVV10 relaxation in our DFT code, with the learned potential PET-MAD choosing the steps, 3 runs (294 atoms): 713 to 1,036 s each on 32 vCPUs (AMD EPYC, Intel Xeon).", "r²SCAN+rVV10 relaxation of a molecule in our DFT code, with the learned potential PET-MAD choosing the steps (2 atoms): 67 s on 8 vCPUs (Intel Xeon).", "r²SCAN+rVV10 single point of a molecule in our DFT code, with a search for lower electronic states (2 atoms): 110 s on 8 vCPUs (Intel Xeon).", "rev-vdW-DF2 single point of a molecule in our DFT code, with a search for lower electronic states (2 atoms): 20 s on 8 vCPUs (Intel Xeon).", "RPBE single point of a molecule in our DFT code, with a search for lower electronic states (2 atoms): 10 s on 8 vCPUs (Intel Xeon).", "HSE06-D3(BJ) single point of a molecule in our DFT code, with a search for lower electronic states (2 atoms): 19 s on 8 vCPUs (Intel Xeon).", "rev-vdW-DF2 single point in our DFT code, with a search for lower electronic states (296 atoms): 175 s on 32 vCPUs (Intel Xeon).", "RPBE single point in our DFT code, with a search for lower electronic states (296 atoms): 835 s on 16 vCPUs (Intel Xeon).", "HSE06-D3(BJ) single point in our DFT code, with a search for lower electronic states (296 atoms): 1,770 s on 32 vCPUs (Intel Xeon).", "rev-vdW-DF2 single points on 3 structures in our DFT code, with a search for lower electronic states (296 atoms): 1,168 s on 32 vCPUs (AMD EPYC 9755).", "RPBE single points on 3 structures in our DFT code, with a search for lower electronic states (296 atoms): 1,045 s on 32 vCPUs (AMD EPYC 9755).", "HSE06-D3(BJ) single points on 3 structures in our DFT code, with a search for lower electronic states (296 atoms): 3,751 s on 32 vCPUs (Intel Xeon).", "r²SCAN+rVV10 force constants by finite differences in our DFT code (294 atoms): 7,190 s on 32 vCPUs (AMD EPYC 9755).", "r²SCAN+rVV10 force constants by finite differences in our DFT code, 3 runs (296 atoms): 1,519 to 5,102 s each on 16 vCPUs (AMD EPYC, Intel Xeon).", "r²SCAN+rVV10 force constants by finite differences in our DFT code (2 atoms): 45 s on 8 vCPUs (Intel Xeon).", "single points of a molecule or a capped cluster in HSE06-D3(BJ), ωB97M-V, r²SCAN+rVV10, in a triple-zeta basis, in our DFT code, 4 runs (2 to 25 atoms): 3 to 31 s each on 8 vCPUs (AMD EPYC).", "CCSD(T) of a molecule or a capped cluster in a triple-zeta basis, with MP2 in a quadruple-zeta one, in our DFT code, 3 runs (25 atoms): 177 to 268 s each on 32 vCPUs (Intel Xeon).", "CCSD(T) of a molecule or a capped cluster in a triple-zeta basis, with MP2 in a quadruple-zeta one, in our DFT code (2 atoms): 3 s on 8 vCPUs (AMD EPYC)."]}